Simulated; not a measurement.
{"formula": "Cs3RbW2S8", "space_group": "P-3m1", "property": "refractive index and optical absorption", "method": {"name": "r²SCAN+rVV10 by independent particles, moved to HSE06's gap, without excitons, local fields, phonons or spin–orbit coupling", "program": "dft", "known_error": "In our tests on 54 crystals with direct gaps over 1.2 eV, it missed the refractive index measured below the gap by 3% on average, while Abbe numbers were about a quarter too high, and absorption near the edge was often only half the measured."}, "notes": ["If p, d or f levels of W form a band edge, spin–orbit coupling mixes them, which can brighten a weak or forbidden transition, though not one that parity forbids.", "The onsets share the error of HSE06's gap. In our tests on 150 semiconductors to which it gave 1 to 4 eV, HSE06 missed the measured gap by 0.3 eV on average, and was up to about 1 eV too narrow in ionic ones.", "The remaining notes are on the crystal's structure and ground state.", "The gap in r²SCAN+rVV10 is typically 20 to 30% too narrow, by our tests."], "values": {"refractive_index_at_long_wavelengths": 2.11, "electronic_permittivity": 4.44, "refractive_index_at_589_nm": 2.27, "refractive_index_at_589_nm_by_polarisation": {"across c": 2.25, "along c": 2.29}, "birefringence_at_long_wavelengths": 0.042, "birefringence_at_589_nm": 0.044, "abbe_number": 7.8, "onset_of_direct_absorption_at_1_per_μm_eV": 3.18, "onset_above_band_gap_eV": 0.14, "onset_of_direct_absorption_at_10_per_μm_eV": 3.25, "direct_absorption_at_589_nm_per_μm": 0, "efficiency_of_an_ideal_solar_cell_0.5_μm_thick_by_direct_absorption_percent": 3.0}, "structure": {"cell": {"a": 7.425, "c": 10.076}, "sites": [["Cs", "1a", 0, 0, 0], ["Cs", "2d", "1/3", "2/3", 0.352], ["Rb", "1b", 0, 0, 0.5], ["W", "2d", "1/3", "2/3", 0.7938], ["S", "2d", "1/3", "2/3", 1.0086], ["S", "6i", 0.1732, 0.8268, 0.7179]], "relaxed_in": "r²SCAN+rVV10", "starting_structure": "a calculated one from the Alexandria database"}, "ground_state": {"method": "r²SCAN+rVV10", "program": "dft", "energy_above_hull_meV_per_atom": 64, "magnetic_order": "none"}, "notes_on_the_results": {"notes": ["Every transition is moved up by 0.61 eV, which makes the least direct gap 3.06 eV, as in HSE06. That is also its band gap, to within 0.02 eV.", "The transition across r²SCAN+rVV10's least direct gap, at M, is forbidden or nearly so: its Kane energy 2|p|²/m is under 0.01 eV. The first transition at that point whose mean Kane energy is 1 eV or more lies 1.55 eV higher.", "The polarisations' onsets lie close together: their spread, from where one reaches 1 per μm to where all do, is 0.05 eV.", "Up to 10 eV, the mean ε₂, smoothed by 0.1 eV, has 5 peaks, of which the lowest in energy and the most prominent are 7.2 at 3.4 eV, 7.5 at 4.7 eV, 3.5 at 6.0 eV and 6.4 at 7.4 eV.", "Sunlight (AM1.5G) offers 1.6 mA/cm² above the band gap of 3.05 eV, of which a film 500 nm thick on a mirror, with no reflection at its front, absorbs 1.2. With only the radiative loss of a perfect absorber with that gap, a film's efficiency would be 3.0%."]}, "run_times": {"this_property": ["HSE06 single point with band energies (14 atoms, 18 k-points, bands at 3 k-points): 29 s on 16 vCPUs (Intel Xeon).", "r²SCAN+rVV10 single point with independent-particle optics (14 atoms, 36 k-points, 149 bands, k·p interpolation between the k-points): 56 s on 4 vCPUs (Intel Xeon).", "r²SCAN+rVV10 single point with independent-particle optics (14 atoms, 36 k-points, 1 k-point for the optics, 39 empty bands): 41 s on 4 vCPUs (Intel Xeon).", "Together these used 14 vCPU-minutes."]}}